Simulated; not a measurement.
{"film": "amorphous In–Mg oxide (In:Mg = 5:1)", "defect": "one added H", "series": "Added H atoms in amorphous In–Mg oxide (In:Mg = 5:1), from site to site", "method": "Plane-wave PAW DFT in our DFT code, at the one k-point (¼, ¼, ¼) and at the film's own fixed lattice. r²SCAN found the structures, with the middle of a smooth cutoff at 330 eV in the searches and then at 540 eV. HSE06, DD-PBE0 and HISS are single points at those structures, at 510 eV. DD-PBE0 has 1/ε∞ = 0.254 of exact exchange, by the film's calculated ε∞, and HISS is a double range-separated hybrid. An even number of electrons was relaxed without spin, and then tested for a lower magnetic state in r²SCAN, but in the hybrids only at saddles with a narrow gap. \"HSE06, relaxed\" is no single point, but has each structure converged again in HSE06. At each charge DFT relaxed starting structures about the site, and for a full shell that stayed there a learned potential proposed more. The lowest form at the site was taken, which needn't be the lowest in the cell. Where hops were searched, it then settled, step by step, into any lower minimum that it reaches with its electrons kept, either over less than 0.2 eV or, if that minimum is no hop away, by a way no higher than its lowest hop. Values are for the settled form unless they say otherwise. H was searched throughout one sphere, of radius 3.5 Å about an O, so its forms lie at different places. At +1 it's a hydroxyl. At −1 it was searched as H⁻ on metal, and separately as a hydroxyl beside two electrons that metals trap within 4.2 Å of the H, and a level takes the lower of those in each method unless it says otherwise. That second search mostly began by drawing two metals together as the O between them made way, or by making room for a lone pair on any Sn, Sb or Ge. It had no learned potential, hops or settling, so how fast its form arises is unknown, and charge 0 wasn't started from it. A hop moves an O or H by over 1.5 Å to another site, or changes what an H is bonded to. It keeps any trapped electrons at every minimum and saddle on its way, and in r²SCAN has a barrier back of at least 0.15 eV. Its barrier is r²SCAN's highest saddle over the start, with no zero-point energy or correction for images. Where it has several, those within 0.1 eV of that one were tested too, and some lower ones, as where its prefactor is large. Its rate adds the waiting time over any of them that lengthens the wait by a quarter or more in some method. An untested one may still be the slowest. A rate is along that one way, and counts no time in any minimum but the start. A hop's end may fall further. A single hop may be undone, so these aren't the activation energies of diffusion. Climbing-image nudged elastic bands (NEBs) ran towards the likeliest neighbouring minima. A saddle was sought at each hump, and any that converged was relaxed down both sides, until saddles, or NEBs with no hump, joined the two ends, or a few rounds had run. The lowest hops found are given, with each sort of end in turn. Rates are from harmonic transition-state theory with quantum modes and no thermal expansion, times Skodje and Truhlar's tunnelling factor for a parabolic barrier. A prefactor is one saddle's rate divided by exp(−barrier/kT), so it includes the zero-point energy, which the barrier leaves out. Every method's rate has r²SCAN's prefactor, in which any other mode within 15 cm⁻¹ of zero counts as 15. The modes are the whole cell's, at the lower cutoff. Structures and charges are r²SCAN's. A metal counts as bonded to O and to H within 2.65 and 2.45 Å for In and 2.65 and 2.45 Å for Mg. A bond to O is broken or made if it passes that by 0.15 Å on both sides. Coordinates are in Å from the O, the vacant site, the H or the middle of two H.", "film's_making": "The film is modelled by 6 cubic and periodic cells of 145 atoms, with no surface and no hydrogen of their own. They're fully oxidised (In at +3, Mg at +2), so no cation dopes them, and they have no carriers. A learned potential cooled each from a melt, at 30 K/ps from 1,900 to 700 K, at no pressure. Its cations began mixed at random, and cells so small can't show whether they would separate. 2 more of this film's cells were dropped for beginning to crystallise. r²SCAN relaxed the cells to zero pressure, though a cube keeps a shear stress, mostly of 1 to 2 GPa, and aged them: it put a vacancy (neutral, and +2) or a proton at each O, or a hydride beside each metal atom, relaxed, undid that and relaxed again, and kept forms that were over 0.04 eV lower with no O–O or metal–metal bond. A wider search can still find lower ones. A sputtered or ALD film isn't made so, and its structure may differ.", "known_errors": "A random sample of defects was repeated, across some tens of amorphous oxides of In or Sn with various other cations. At the same structures, 55 r²SCAN barriers differed in VASP by 0.04 eV (root mean square; 5% of their mean). Against the RPA at the same structures, 227 barriers differed by 14% of their mean in r²SCAN, 8% in HSE06, 7% in DD-PBE0 and 18% in HISS (root mean squares). On average r²SCAN's were 7% lower, and HISS's 7% higher. The following tests are of the same methods in amorphous In–Ga–Zn oxides, and not in this film. At 34 sites r²SCAN's search was repeated with twice the effort and another seed. Of their 50 lowest barriers, 37 stayed within 0.05 eV. The rest moved by a median of 24%, and three several-fold, mostly as the defect began in another form. At the full cutoff and with opposite finite differences, 12 hops' r²SCAN prefactors moved by 0.08 of a decade (root mean square; 20%), but the harmonic approximation itself wasn't tested. Converged again in cells eight times as large, in r²SCAN at the lower cutoff, 61 barriers moved by 0.10 eV (root mean square; 12% of their mean), and most where the defect rearranges the film widely. Nine more had saddles whose filled level lay over r²SCAN's conduction edge or within 0.3 eV of it, and at least four of those ionised. Even with their electrons kept at the defect, the nine fell by 25% on average (17% in HSE06 at those structures), and two by over 75%. ", "lab_check": "Nothing that this method gives for defects in this film has been checked against measurements. Against six measured amorphous oxides with Sn or Mg, HSE06's gaps were on average 31% too narrow, and HISS's and DD-PBE0's 12 and 15% off (root mean squares). What follows is of the same method in oxides of In, Ga and Zn alone. We found no measurement of single hops in a film, or of H⁻'s, so only H⁺'s long-range diffusion was tested. For H⁺ in crystalline In₂O₃, HSE06's diffusivity at 450 °C was 6 times the measured one, within our bar of 30 times, but its activation energy was 44% (0.21 eV) too high, which misses our bar of 25%. In amorphous InGaZnO₄, HSE06's diffusivity (a geometric mean of eight cells) was off from four measured ones by a factor of 12 (from the logarithms' root mean square), within the bar of 30, being about 12 times too low at 100 °C and 19 times too high at 400. Its activation energy was 54% (0.44 eV) over the slope through those four, which misses the bar of 25%, and the other methods' were 46 to 68% over. The search was widened after the first comparison, in which HSE06 had a factor of 14 and 61%. The four are from one study, by way of a later paper's figure, of films rich in H whose ratio we took to be 1:1:1, and don't lie on one line: deuterium's slope up to 200 °C is 0.89 eV, and H's from 300 °C is 1.29. In crystalline ZnO, where we set no bar as measured slopes disagree, HSE06's diffusivity at 300 °C was about 85 times two measured ones, which traps may lower. Models of films' anneals and transistors' drift that were built on like calculations have missed their tests against measurements.", "cell": {"atoms": "In50 Mg10 O85", "side_Å": 12.34, "film's_density_g/cm³": 6.47}, "site": "cell 4, site 100, an O that was chosen at random, apart from its cell's others", "charges": [{"charge": "+1", "start": {"hydrogen_is": "a hydroxyl", "hydrogen": [{"nearest_O_Å": 1.019, "next_O_Å": 1.56, "between_those_O_Å": 2.58, "nearest_O's_metals": "In at 2.22 Å (5 O), In at 2.23 Å (5 O), In at 2.33 Å (6 O)", "Bader_charge_e": 0.62}]}, "search": "17 relaxations at neighbouring places, 43 NEBs and 51 saddles", "hops": [{"hop": "the proton moves to another O", "saddles_on_the_way": 3, "at_the_highest": "H turns on its O", "H_moves_Å": [3.39], "film's_change": {"furthest_move": "O by 1.19 Å", "move_over_0.5_Å": "4 O and 1 In", "bonds_broken": "3 In–O", "bonds_made": "1 In–O"}, "saddle": {"its_unstable_mode_moves_most": "H", "hydrogen": [{"nearest_O_Å": 0.964, "next_O_Å": 2.26, "between_those_O_Å": 3.18, "nearest_O's_metals": "In at 2.18 Å (6 O), In at 2.22 Å (6 O), Mg at 2.47 Å (5 O)", "Bader_charge_e": 0.54}], "atoms_within_3.5_Å_of_the_moving_H_xyz": "H 0.00 0.00 0.00; O 0.14 -0.64 -0.71; O 0.30 1.15 1.92; In 1.79 1.43 0.33; In -1.84 -1.56 -0.34; O -2.49 0.39 -0.11; O 0.38 2.43 -0.87; In 1.53 -2.26 -0.29; In -1.74 1.53 1.50; O 1.52 -1.63 1.78; O 2.84 0.47 -1.17; O -1.64 -2.15 1.77; O -0.46 -3.23 -0.56; Mg -0.04 -1.40 -3.05", "imaginary_wavenumber_cm⁻¹": 374}, "end": {"hydrogen_is": "a hydroxyl", "hydrogen": [{"nearest_O_Å": 0.976, "next_O_Å": 2.0, "between_those_O_Å": 2.92, "nearest_O's_metals": "In at 2.23 Å (6 O), In at 2.24 Å (6 O), In at 2.28 Å (6 O)", "Bader_charge_e": 0.58}]}, "end_over_the_start_eV": {"r²SCAN": -0.04, "HSE06": -0.04, "DD-PBE0": -0.04, "HISS": -0.07, "HSE06, relaxed": -0.03}, "barrier_eV": {"r²SCAN": 0.62, "HSE06": 0.6, "DD-PBE0": 0.6, "HISS": 0.56, "HSE06, relaxed": 0.61}, "barrier's_range_across_methods": {"eV": 0.06, "percent_of_their_mean": 10}, "zero-point_change_eV": -0.02, "rates": {"100 °C": {"prefactor_THz": 38.0, "log10_of_the_rate_per_second": {"r²SCAN": 5.3, "HSE06": 5.4, "DD-PBE0": 5.5, "HISS": 6.1, "HSE06, relaxed": 5.4}, "range_in_decades": 0.8, "H's_rate_over_D's": 1.1}, "250 °C": {"prefactor_THz": 43.0, "log10_of_the_rate_per_second": {"r²SCAN": 7.7, "HSE06": 7.8, "DD-PBE0": 7.9, "HISS": 8.3, "HSE06, relaxed": 7.8}, "range_in_decades": 0.6, "H's_rate_over_D's": 1.1}, "400 °C": {"prefactor_THz": 49.0, "log10_of_the_rate_per_second": {"r²SCAN": 9.1, "HSE06": 9.2, "DD-PBE0": 9.2, "HISS": 9.5, "HSE06, relaxed": 9.1}, "range_in_decades": 0.4, "H's_rate_over_D's": 1.1}}}, {"hop": "the proton moves to another O", "saddles_on_the_way": 3, "H_moves_Å": [1.68], "film's_change": {"furthest_move": "O by 1.06 Å", "move_over_0.5_Å": "4 O", "bonds_broken": "4 In–O", "bonds_made": "1 In–O and 1 Mg–O"}, "saddle": {"its_unstable_mode_moves_most": "H", "hydrogen": [{"nearest_O_Å": 1.238, "next_O_Å": 1.24, "between_those_O_Å": 2.47, "nearest_O's_metals": "In at 2.16 Å (5 O), In at 2.24 Å (5 O), In at 2.26 Å (5 O)", "Bader_charge_e": 0.6}], "atoms_within_3.5_Å_of_the_moving_H_xyz": "H 0.00 0.00 0.00; O 0.58 1.09 0.08; O -0.72 -1.00 -0.12; In -1.34 1.89 -0.49; In 0.69 -1.99 1.24; O 2.15 -1.24 -0.18; O -1.83 1.19 1.53; In -1.09 -1.08 -2.29; In 1.96 1.16 -1.69; In -2.43 -0.95 1.25; O 0.85 -0.33 -2.75; O -0.77 -1.30 2.62; O -1.97 0.82 -2.18; In 2.05 1.53 1.73", "imaginary_wavenumber_cm⁻¹": 1043}, "end": {"hydrogen_is": "a hydroxyl", "hydrogen": [{"nearest_O_Å": 0.999, "next_O_Å": 1.79, "between_those_O_Å": 2.78, "nearest_O's_metals": "In at 2.22 Å (6 O), In at 2.23 Å (6 O), In at 2.28 Å (5 O)", "Bader_charge_e": 0.6}]}, "end_over_the_start_eV": {"r²SCAN": 0.75, "HSE06": 0.74, "DD-PBE0": 0.74, "HISS": 0.74}, "barrier_eV": {"r²SCAN": 0.92, "HSE06": 0.96, "DD-PBE0": 0.97, "HISS": 1.05, "HSE06, relaxed": 0.94}, "barrier's_range_across_methods": {"eV": 0.12, "percent_of_their_mean": 13}, "zero-point_change_eV": -0.13, "rates": {"100 °C": {"prefactor_THz": 2600.0, "log10_of_the_rate_per_second": {"r²SCAN": 2.9, "HSE06": 2.4, "DD-PBE0": 2.3, "HISS": 1.2, "HSE06, relaxed": 2.8}, "range_in_decades": 1.7, "H's_rate_over_D's": 3.0}, "250 °C": {"prefactor_THz": 950.0, "log10_of_the_rate_per_second": {"r²SCAN": 6.1, "HSE06": 5.7, "DD-PBE0": 5.6, "HISS": 4.9, "HSE06, relaxed": 6.0}, "range_in_decades": 1.2, "H's_rate_over_D's": 2.3}, "400 °C": {"prefactor_THz": 580.0, "log10_of_the_rate_per_second": {"r²SCAN": 7.8, "HSE06": 7.6, "DD-PBE0": 7.5, "HISS": 6.9, "HSE06, relaxed": 7.8}, "range_in_decades": 0.9, "H's_rate_over_D's": 1.9}}, "notes": ["At the end, relaxing in HSE06 led to another structure, with a move of 0.5 Å, so that has no value."]}, {"hop": "the proton moves to another O", "saddles_on_the_way": 4, "at_the_highest": "H turns on its O", "H_moves_Å": [3.44], "film's_change": {"furthest_move": "O by 1.06 Å", "move_over_0.5_Å": "3 O", "bonds_broken": "2 In–O", "bonds_made": "1 In–O and 1 Mg–O"}, "saddle": {"its_unstable_mode_moves_most": "H", "hydrogen": [{"nearest_O_Å": 0.969, "next_O_Å": 2.39, "between_those_O_Å": 3.31, "nearest_O's_metals": "In at 2.17 Å (5 O), In at 2.23 Å (6 O)", "Bader_charge_e": 0.53}], "atoms_within_3.5_Å_of_the_moving_H_xyz": "H 0.00 0.00 0.00; O 0.56 0.79 -0.03; In -1.11 -0.07 2.02; In 0.65 0.32 -2.20; O -1.11 -1.91 0.92; O -2.50 0.39 0.33; In 2.18 0.51 1.38; O 0.82 -1.87 -1.68; O -1.40 -0.64 -2.18; O 0.69 0.44 2.78; O 2.38 -1.54 0.67; In 0.76 -2.89 0.19; In -2.63 -1.66 -0.59; O -0.68 1.96 -2.39; O 2.75 0.26 -1.92; In -2.57 1.12 -1.88", "imaginary_wavenumber_cm⁻¹": 275}, "end": {"hydrogen_is": "a hydroxyl", "hydrogen": [{"nearest_O_Å": 1.003, "next_O_Å": 1.66, "between_those_O_Å": 2.63, "nearest_O's_metals": "In at 2.16 Å (5 O), In at 2.17 Å (6 O), In at 2.35 Å (6 O)", "Bader_charge_e": 0.61}]}, "end_over_the_start_eV": {"r²SCAN": 0.24, "HSE06": 0.28, "DD-PBE0": 0.28, "HISS": 0.33, "HSE06, relaxed": 0.29}, "barrier_eV": {"r²SCAN": 1.02, "HSE06": 0.98, "DD-PBE0": 0.98, "HISS": 0.94, "HSE06, relaxed": 1.0}, "barrier's_range_across_methods": {"eV": 0.08, "percent_of_their_mean": 8}, "zero-point_change_eV": 0.0, "rates": {"100 °C": {"prefactor_THz": 8.2, "log10_of_the_rate_per_second": {"r²SCAN": -0.9, "HSE06": -0.3, "DD-PBE0": -0.3, "HISS": 0.2, "HSE06, relaxed": -0.5}, "range_in_decades": 1.1, "H's_rate_over_D's": 1.0}, "250 °C": {"prefactor_THz": 10.0, "log10_of_the_rate_per_second": {"r²SCAN": 3.2, "HSE06": 3.6, "DD-PBE0": 3.6, "HISS": 3.9, "HSE06, relaxed": 3.4}, "range_in_decades": 0.8, "H's_rate_over_D's": 1.0}, "400 °C": {"prefactor_THz": 12.0, "log10_of_the_rate_per_second": {"r²SCAN": 5.4, "HSE06": 5.8, "DD-PBE0": 5.8, "HISS": 6.0, "HSE06, relaxed": 5.6}, "range_in_decades": 0.6, "H's_rate_over_D's": 1.0}}}], "notes": ["It also shifts to and from a neighbouring place, over less than 0.2 eV and with too low a barrier back to count as a hop."]}, {"charge": "−1", "start": {"hydrogen_is": "H on metal", "hydrogen": [{"nearest_O_Å": 2.461, "its_metals": "In at 1.81 Å (4 O), In at 2.11 Å (5 O), In at 2.22 Å (5 O)", "Bader_charge_e": -0.44}]}, "search": "22 relaxations at neighbouring places, 11 NEBs and 17 saddles", "ionising": "It can give electrons to the conduction band, as it becomes a hydroxyl. In r²SCAN the lowest such way found has its top 0.66 eV over the start. That is only an upper bound, and has no rate, since the band lies well over its true edge at this k-point.", "hops": "None with a converged saddle and its electrons trapped all the way was found within about 2.5 eV, which doesn't show that there is none."}], "note_on_the_runs": "A run of rough relaxations has up to four, with the time of all and the steps of the longest.", "run_times": ["rough r²SCAN relaxations of a search, in our DFT code, 11 runs (146 atoms): 96 to 721 s each on 4 vCPUs (AMD EPYC, Intel Xeon).", "rough r²SCAN bands, with their saddles and descents, in our DFT code, 54 runs (146 atoms): 304 to 5,581 s each on 4 vCPUs (AMD EPYC, Intel Xeon).", "r²SCAN saddle search and single point, in our DFT code, 5 runs (146 atoms): 174 to 542 s each on 8 vCPUs (AMD EPYC, Intel Xeon).", "single points in HSE06, DD-PBE0, HISS, with the search for lower states, in our DFT code, 6 runs (146 atoms): 36 to 68 s each on one H100.", "HSE06 saddle search and single point, in our DFT code, 3 runs (146 atoms): 28 to 44 s each on one H100.", "r²SCAN relaxation and single point, in our DFT code, 3 runs (146 atoms): 182 to 436 s each on 8 vCPUs (AMD EPYC, Intel Xeon).", "HSE06 relaxation and single point, in our DFT code, 3 runs (146 atoms): 21 to 30 s each on one H100.", "the whole cell's rough r²SCAN force constants, by finite differences, in our DFT code, 5 runs (146 atoms): 135 to 170 s each on one H100.", "single points in r²SCAN, HSE06, DD-PBE0, HISS, with the search for lower states, in our DFT code, 2 runs (146 atoms): 37 to 50 s each on one H100."]}